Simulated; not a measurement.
{"formula": "RhRuF6", "space_group": "R-3", "property": "Mössbauer parameters", "of": {"nucleus": "99Ru"}, "method": {"name": "r²SCAN", "program": "dft", "known_error": "In our tests its isomer shifts missed 11 measured ones by 0.06 mm/s on average, of a range of 1.9."}, "notes": ["The parameters are for atoms at rest. Velocities are for the γ ray of 89.4 keV. The coupling is eQVzz, for the excited level's tabulated quadrupole moment Q of +231 mb (Stone, IAEA, INDC(NDS)-0833, 2021).", "The hyperfine field rests on the calculated magnetic order, leaves out its orbital and dipolar parts, which can be as large, and isn't given as a value. In our tests on two oxides, with parallel spins, it was 0.9 and 2.9 times the measured one.", "The isomer shift is against Ru metal, from the density at the nucleus by a straight line that is fitted to the measured shifts of 11 sites. Four of those are complex ions, which we calculated in salts of our own choice. We haven't compared this nucleus's calculated couplings with measured ones.", "The gradients are those of the magnetic state, whose order, uneven filling of the orbitals or slight distortion can give a site a gradient or an asymmetry that the structure's symmetry forbids.", "The gradient at Ru depends on how its open d shell is filled, which spin–orbit coupling, left out here, can change. In our tests on four salts of Fe with nearly degenerate d orbitals, the splittings were mostly 1.6 to 3 times too large.", "The remaining notes are on the crystal's structure and ground state.", "r²SCAN can choose the wrong magnetic order, or give one to a crystal that really has none."], "caution": "The crystal's structure or ground state is in some doubt; see the notes after the results.", "structure": {"cell": {"a": 4.935, "c": 13.653}, "sites": [["Rh", "3a", 0, 0, 0], ["Ru", "3b", 0, 0, 0.5], ["F", "18f", 0.0048, 0.3414, 0.2508]], "relaxed_in": "r²SCAN", "starting_structure": "a calculated one from the Open Quantum Materials Database"}, "values": {"sites": {"Ru": {"isomer_shift_mm_per_s": -0.73, "quadrupole_coupling_mm_per_s": 1.37, "Vzz_1e21_V_per_m2": 17.7, "asymmetry": 0.01, "Vzz_axis": "along c", "contact_hyperfine_field_T": null}}}, "ground_state": {"method": "r²SCAN", "program": "dft", "energy_above_hull_meV_per_atom": 0, "magnetic_order": "antiferromagnetic", "kind_of_order_is_decided_in_this_method": false}, "notes_on_the_results": {"notes": ["At Ru the calculation gives a contact hyperfine field of size 24.4 T.", "By Löwdin's projections, Ru's d orbitals hold 6.16 electrons, and dxy + dx²−y² − (dxz + dyz)/2 − dz² is +0.53, with z along the axis of Vzz. These counts move charge from anions to cations, so they compare only between sites with like neighbours, and to about 0.03 electron. A positive imbalance makes Vzz more positive, but uneven p orbitals, which aren't counted, often outweigh it.", "The remaining notes are on the crystal's structure and ground state.", "The magnetic order is undecided, since the lowest states are too close to rank with confidence.", "Without a U, the gap in r²SCAN of a compound with moments on an open d shell can be several times too narrow.", "The ground state leaves out spin–orbit coupling, which is strong on Ru, and can change or remove the moments, and with them the order and any gap."]}, "run_times": {"this_property": ["r²SCAN single point with electric field gradients (16 atoms, 216 k-points, spin-polarised): 22 s on 16 vCPUs (AMD EPYC).", "r²SCAN single point (16 atoms, 216 k-points, spin-polarised): 29 s on 16 vCPUs (AMD EPYC).", "Together these used 14 vCPU-minutes."]}}